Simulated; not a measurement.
{"formula": "Ti5Al2Sn", "space_group": "I4/mmm", "property": "Bader charges", "method": {"name": "r²SCAN, with Bader's analysis of the density", "program": "our DFT code", "known_error": "In our tests on over 100 crystals, our DFT code's and VASP's mean charges of an element differed by 0.01 e in the median, and by about 0.3 e at most, in perchlorates, where our DFT code's match a calculation with all the electrons."}, "notes": ["A Bader charge is not an oxidation state: in a salt it's usually smaller, and in an alloy it also counts how the atoms share the space.", "Our own script averages the atoms' charges, and gives any maximum of the density on a bond between two like atoms of a non-metal or metalloid to those atoms.", "Electrons between the atoms, as in an electride, count as an atom's unless the density has a maximum there.", "The values leave out spin–orbit coupling."], "caution": "The crystal's structure or ground state is in some doubt; see the notes after the results.", "values": {"mean_charges_e": {"Ti": 0.68, "Al": -0.85, "Sn": -1.71}, "mean_basin_volumes_Å3": {"Ti": 13.8, "Al": 19.7, "Sn": 27.7}}, "structure": {"cell": {"a": 4.05, "c": 16.57}, "sites": [["Ti", "2a", 0, 0, 0], ["Ti", "8g", 0, 0.5, 0.1311], ["Al", "4e", 0, 0, 0.2489], ["Sn", "2b", 0, 0, 0.5]], "relaxed_in": "r²SCAN", "starting_structure": "a calculated one from the Alexandria database"}, "ground_state": {"method": "r²SCAN", "program": "our DFT code", "energy_above_hull_meV_per_atom": 12, "magnetic_order": "antiferromagnetic", "kind_of_order_is_decided_in_this_method": false}, "notes_on_the_results": {"notes": ["The remaining notes are on the crystal's structure and ground state.", "The magnetic order is undecided, since the lowest states are too close to rank with confidence. DFT often gives a metal weak moments that the real one lacks, so this one's may not be real."]}, "run_times": {"this_property": ["Our DFT code, r²SCAN single point with Bader charges (8 atoms, 784 k-points, spin-polarised): 34 s on 16 vCPUs (AMD EPYC)."]}}